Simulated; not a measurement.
{"material": "amorphous SiO₂/largely crystalline HfO₂ with an oxide layer of 50% Ba and 50% V", "family": "dipole layers between amorphous silica and largely crystalline hafnia", "design": {"dopant": "Ba", "codopant": "V", "share": 50}, "added_cations_1e14_per_cm2": {"Ba": 3.63, "V": 3.63}, "method": "Learned potentials made this structure. NEP89 quenched the two films, and PET-MAD relaxed them, and then, with every mass set to 25 u, melted the middle of the stack at 5000 K, held it at 3200 K for 4.5 ps, cooled it to 1400 K in 9 ps and then to 100 K, and relaxed it. r²SCAN at 500 eV (PAW, Γ point, dipole correction) then relaxed it for up to 12 steps, towards 0.12 eV/Å. Atoms tagged 0 stayed where the potentials put them, and those tagged 2 moved as one body. The undoped stacks' and crystalline oxides' values were calculated beforehand in the DFT code, with the same PAW files. A threshold shift is the vacuum step of a blank, which is the same stack with a layer of HfO₂, less this stack's.", "check_against_measurements": "This method missed its check: for six elements, differences between mean shifts were 0.32 V off, where 0.25 was allowed and predicting no change gives 0.44. That supports a large change's direction, and not its size. The other quantities are unchecked. No measured shift was compared for Ba. No measured shift was compared for V.", "limits": "There is no silicon channel, gate metal or fixed charge, and the layer was put at the interface by hand. The potentials have no explicit long-range electrostatics. PET-MAD's energies favour large dipoles more than r²SCAN's do, so it probably exaggerates differences between layers. The slab's free faces can set its gap. The melt's height is fixed by an assumed volume for each oxide, which the added thickness mostly repeats.", "note": "This is one small glass. Its step scatters from glass to glass by 0.6 to 1.2 V, depending on the layer, so only the mean of many is a prediction. A state's shares are as the DFT code divides it among the atoms, and another division would give other shares.", "zero_of_the_shifts": "The blank only adds HfO₂ to HfO₂, which should shift nothing, yet its vacuum step lies 0.26 ± 0.05 V from that of the stack with no layer, for an unknown cause. So the zero of these shifts is unsure by about that much, and those from the blank were mostly more negative than the measured ones.", "threshold_shift_of_all_cells_V": {"mean": -0.621, "standard_error": 0.083, "cells": 127, "mean_from_the_stack_with_no_layer": -0.362}, "r2SCAN": {"vacuum_step_hafnia_less_silica_eV": -0.432, "slab_gap_eV": 2.216, "highest_filled_state_shares": {"O": 0.96, "Si": 0.0, "Hf": 0.04, "Ba": 0.0, "V": 0.0}, "lowest_empty_state_shares": {"O": 0.27, "Si": 0.0, "Hf": 0.02, "Ba": 0.01, "V": 0.7}, "threshold_shift_V": -1.213, "largest_force_left_eV_per_angstrom": 0.99, "dopants": {"Ba": {"effective_coordination_number": 5.41, "oxygen_bond_angstrom": 2.73, "share_of_its_oxygens_on_Si": 0.65, "share_of_its_oxygens_on_Hf": 0.25}, "V": {"effective_coordination_number": 3.91, "oxygen_bond_angstrom": 1.724, "share_of_its_oxygens_on_Si": 0.19, "share_of_its_oxygens_on_Hf": 0.56}}, "Si_O_Si_bridges": 44, "oxygens_on_one_Si": 10, "O_O_bonds": 0}, "structure_from_the_learned_potentials": {"cell_angstrom": [10.5, 10.5, 30.0], "elements": "O Si Si O O Si Si O O Si O O Si O O O O O Si O O O O O O O O O Si O O Si O O O Si Si O O O Si O O O Si O O Si O O Si Si Si O Si O O O O Si O O Si Si Si O Si Si O O O O O O Hf O Hf Hf O O O O Hf Hf O Hf O O O O O O Hf Hf O O Hf Hf O O Hf O O Hf Hf O O O O Hf Hf O O Hf O O Hf O O O O O Hf O O Hf O Hf O Hf O O O O Hf O O O Hf O O O O Hf Ba Ba O Ba O V O O O Ba O O O O V V O O V O O O", "tags": "0111010000010110100011110101010100000000111101111010001110010101110110011122112221212211122212112211221222211112112111221212121112222212112211211111111111111111111111", "positions_angstrom": [[0.079, 10.281, 7.792], [8.695, 3.894, 13.092], [7.011, 5.93, 11.135], [1.396, 3.771, 9.961], [1.404, 2.57, 7.588], [6.831, 3.609, 9.181], [5.028, 10.358, 7.157], [2.867, 2.865, 5.478], [10.083, 4.404, 7.812], [9.795, 4.608, 6.201], [2.537, 8.238, 8.561], [8.287, 3.165, 9.731], [1.362, 2.436, 5.967], [8.852, 9.248, 12.271], [4.741, 0.579, 11.028], [9.0, 10.304, 5.633], [8.096, 7.122, 10.872], [5.268, 10.115, 8.736], [1.043, 3.939, 8.388], [8.203, 4.44, 5.849], [8.63, 9.281, 9.484], [5.658, 6.583, 11.798], [8.986, 1.088, 16.548], [0.67, 8.792, 10.258], [4.459, 1.349, 6.853], [9.414, 2.757, 12.091], [0.972, 0.906, 5.576], [4.142, 8.511, 10.687], [0.024, 10.211, 6.155], [0.135, 2.864, 15.494], [4.045, 9.175, 6.624], [5.732, 1.881, 11.287], [6.815, 3.069, 7.632], [0.403, 8.743, 5.634], [2.076, 5.134, 7.993], [9.358, 0.05, 8.845], [3.682, 5.298, 8.215], [0.218, 3.483, 5.44], [10.279, 6.094, 5.751], [7.656, 1.917, 5.514], [4.221, 7.394, 11.936], [2.097, 4.131, 14.37], [7.785, 4.915, 12.164], [5.304, 2.534, 12.672], [0.621, 7.326, 6.374], [3.794, 5.273, 9.816], [7.317, 1.371, 11.376], [5.201, 9.674, 10.299], [6.561, 9.236, 10.97], [2.228, 7.192, 6.163], [0.599, 4.268, 14.808], [4.264, 2.882, 6.324], [7.805, 0.562, 6.378], [8.265, 0.832, 7.923], [8.704, 2.084, 10.827], [5.658, 2.782, 9.952], [6.697, 5.161, 9.699], [6.435, 10.212, 6.374], [4.238, 3.925, 7.582], [2.479, 5.045, 10.817], [4.31, 6.599, 7.462], [1.307, 6.266, 10.233], [3.308, 7.849, 7.172], [9.627, 2.557, 16.712], [1.158, 7.63, 9.288], [9.765, 1.064, 10.079], [7.058, 3.302, 6.062], [8.114, 8.774, 10.956], [2.992, 6.35, 11.976], [5.545, 3.432, 5.445], [0.199, 7.421, 7.958], [7.928, 3.166, 14.243], [7.79, 1.745, 19.196], [4.585, 5.753, 18.798], [4.169, 3.792, 23.034], [0.287, 3.795, 24.509], [5.068, 9.044, 20.346], [1.321, 9.804, 20.316], [5.584, 5.547, 22.551], [3.054, 5.542, 22.746], [2.729, 0.291, 24.557], [3.148, 0.911, 13.656], [6.832, 2.041, 24.135], [0.217, 5.792, 20.491], [8.306, 5.542, 22.747], [6.833, 9.04, 24.135], [10.05, 4.733, 13.609], [9.773, 10.342, 20.569], [2.962, 0.758, 16.877], [7.978, 7.29, 24.558], [5.538, 3.795, 24.506], [5.582, 2.045, 22.549], [2.883, 6.741, 19.291], [1.584, 9.04, 24.136], [0.748, 9.933, 18.363], [9.589, 4.069, 20.824], [1.583, 5.541, 24.137], [4.17, 7.292, 23.036], [4.68, 2.046, 18.899], [6.837, 9.092, 15.84], [1.583, 2.041, 24.135], [0.287, 0.295, 24.508], [1.942, 4.917, 19.822], [9.42, 3.792, 23.035], [9.419, 7.294, 23.035], [0.287, 7.296, 24.511], [0.332, 2.046, 22.551], [6.831, 10.293, 20.606], [8.475, 6.695, 16.381], [2.371, 9.199, 17.207], [5.84, 5.485, 20.334], [3.056, 9.041, 22.747], [2.867, 3.196, 17.752], [3.506, 2.904, 13.58], [7.979, 0.291, 24.557], [1.309, 7.545, 20.325], [9.356, 0.459, 18.556], [4.259, 3.775, 20.909], [2.728, 7.289, 24.559], [3.055, 2.044, 22.745], [1.902, 9.24, 15.128], [8.305, 9.042, 22.746], [2.878, 2.909, 19.737], [2.729, 3.791, 24.56], [9.336, 7.244, 20.967], [9.419, 0.293, 23.033], [4.413, 0.355, 20.97], [6.012, 1.709, 20.434], [4.079, 8.404, 13.269], [4.168, 0.293, 23.034], [5.537, 0.296, 24.507], [0.334, 5.546, 22.552], [8.305, 2.043, 22.745], [5.536, 7.295, 24.51], [8.151, 8.756, 20.328], [0.334, 9.045, 22.551], [4.277, 2.87, 15.525], [8.506, 9.215, 18.474], [6.834, 5.541, 24.136], [5.584, 9.045, 22.552], [4.165, 7.236, 20.912], [6.83, 3.62, 20.636], [7.979, 3.791, 24.559], [8.384, 3.702, 19.295], [5.916, 6.394, 16.761], [1.932, 0.519, 10.349], [10.144, 2.516, 18.265], [7.59, 0.66, 14.255], [7.203, 5.259, 18.797], [5.691, 9.728, 16.846], [1.939, 1.186, 20.197], [2.897, 3.816, 11.889], [0.357, 5.434, 15.948], [0.195, 7.429, 12.513], [1.766, 9.536, 12.539], [5.768, 9.059, 18.444], [4.236, 8.959, 16.33], [5.639, 0.929, 16.671], [3.98, 2.06, 17.039], [9.439, 5.539, 16.958], [3.139, 9.057, 19.245], [2.294, 7.263, 17.477], [2.831, 9.676, 13.761], [8.627, 3.91, 16.891], [9.875, 5.66, 18.598], [6.619, 7.469, 20.428]]}, "structure_after_r2SCAN": {"cell_angstrom": [10.5, 10.5, 30.0], "elements": "O Si Si O O Si Si O O Si O O Si O O O O O Si O O O O O O O O O Si O O Si O O O Si Si O O O Si O O O Si O O Si O O Si Si Si O Si O O O O Si O O Si Si Si O Si Si O O O O O O Hf O Hf Hf O O O O Hf Hf O Hf O O O O O O Hf Hf O O Hf Hf O O Hf O O Hf Hf O O O O Hf Hf O O Hf O O Hf O O O O O Hf O O Hf O Hf O Hf O O O O Hf O O O Hf O O O O Hf Ba Ba O Ba O V O O O Ba O O O O V V O O V O O O", "tags": "0111010000010110100011110101010100000000111101111010001110010101110110011122112221212211122212112211221222211112112111221212121112222212112211211111111111111111111111", "positions_angstrom": [[0.079, 10.281, 7.792], [8.929, 3.999, 12.973], [7.029, 5.923, 11.156], [1.354, 3.793, 9.957], [1.404, 2.57, 7.588], [6.846, 3.64, 9.165], [5.028, 10.358, 7.157], [2.867, 2.865, 5.478], [10.083, 4.404, 7.812], [9.795, 4.608, 6.201], [2.537, 8.238, 8.561], [8.322, 3.219, 9.682], [1.362, 2.436, 5.967], [8.924, 9.28, 12.206], [4.813, 0.59, 11.043], [9.0, 10.304, 5.633], [8.116, 7.11, 10.888], [5.268, 10.115, 8.736], [1.043, 3.939, 8.388], [8.203, 4.44, 5.849], [8.637, 9.258, 9.443], [5.702, 6.566, 11.869], [8.887, 1.557, 16.09], [0.664, 8.872, 10.221], [4.459, 1.349, 6.853], [9.492, 2.768, 12.01], [0.972, 0.906, 5.576], [4.237, 8.473, 10.666], [0.024, 10.211, 6.155], [0.266, 3.353, 15.274], [4.045, 9.175, 6.624], [5.78, 1.909, 11.264], [6.815, 3.069, 7.632], [0.403, 8.743, 5.634], [2.076, 5.134, 7.993], [9.358, 0.05, 8.845], [3.682, 5.298, 8.215], [0.218, 3.483, 5.44], [10.279, 6.094, 5.751], [7.656, 1.917, 5.514], [4.269, 7.431, 11.975], [2.31, 4.536, 14.194], [7.79, 4.861, 12.156], [5.406, 2.627, 12.628], [0.621, 7.326, 6.374], [3.811, 5.299, 9.801], [7.372, 1.416, 11.321], [5.242, 9.674, 10.304], [6.626, 9.271, 10.961], [2.228, 7.192, 6.163], [0.793, 4.678, 14.535], [4.264, 2.882, 6.324], [7.805, 0.562, 6.378], [8.265, 0.832, 7.923], [8.742, 2.131, 10.755], [5.689, 2.785, 9.916], [6.703, 5.181, 9.706], [6.435, 10.212, 6.374], [4.238, 3.925, 7.582], [2.49, 5.131, 10.801], [4.31, 6.599, 7.462], [1.327, 6.331, 10.243], [3.308, 7.849, 7.172], [9.305, 3.146, 16.018], [1.15, 7.681, 9.288], [9.777, 1.075, 10.051], [7.058, 3.302, 6.062], [8.16, 8.753, 10.922], [3.036, 6.38, 11.949], [5.545, 3.432, 5.445], [0.199, 7.421, 7.958], [8.431, 3.275, 14.311], [7.606, 2.38, 18.757], [4.435, 6.278, 18.345], [4.022, 4.448, 22.532], [0.14, 4.451, 24.007], [4.891, 9.695, 19.833], [1.154, 10.415, 19.886], [5.437, 6.203, 22.05], [2.908, 6.198, 22.244], [2.582, 0.947, 24.055], [3.149, 1.147, 13.596], [6.685, 2.697, 23.633], [0.051, 6.436, 19.989], [8.159, 6.198, 22.245], [6.686, 9.697, 23.633], [10.258, 4.935, 13.236], [9.58, 10.986, 20.111], [2.922, 1.331, 16.6], [7.831, 7.946, 24.057], [5.391, 4.451, 24.005], [5.434, 2.701, 22.047], [2.778, 7.334, 18.836], [1.437, 9.696, 23.634], [0.557, 10.517, 17.906], [9.431, 4.714, 20.303], [1.436, 6.197, 23.635], [4.023, 7.948, 22.534], [4.584, 2.726, 18.448], [6.558, 9.392, 15.333], [1.436, 2.697, 23.633], [0.14, 0.951, 24.006], [1.784, 5.516, 19.365], [9.273, 4.448, 22.533], [9.272, 7.95, 22.533], [0.14, 7.952, 24.009], [0.186, 2.702, 22.049], [6.621, 10.902, 20.031], [8.51, 7.357, 15.805], [2.199, 9.857, 16.829], [5.723, 6.132, 19.844], [2.909, 9.697, 22.245], [2.662, 3.799, 17.328], [3.612, 3.094, 13.476], [7.832, 0.947, 24.055], [1.165, 8.148, 19.828], [9.201, 1.139, 18.105], [4.104, 4.403, 20.432], [2.581, 7.945, 24.057], [2.908, 2.7, 22.244], [1.549, 9.568, 14.794], [8.158, 9.699, 22.245], [2.664, 3.565, 19.329], [2.582, 4.447, 24.058], [9.185, 7.886, 20.46], [9.272, 0.949, 22.532], [4.259, 1.026, 20.462], [5.898, 2.363, 19.994], [4.139, 8.39, 13.302], [4.021, 0.949, 22.532], [5.39, 0.952, 24.006], [0.187, 6.202, 22.05], [8.158, 2.699, 22.243], [5.39, 7.951, 24.008], [8.002, 9.405, 19.838], [0.186, 9.701, 22.049], [4.448, 3.447, 15.332], [8.261, 9.92, 17.986], [6.687, 6.197, 23.634], [5.437, 9.701, 22.05], [4.027, 7.882, 20.413], [6.686, 4.28, 20.14], [7.832, 4.447, 24.057], [8.246, 4.34, 18.766], [5.802, 6.871, 16.248], [1.978, 0.694, 10.302], [9.764, 3.182, 17.671], [7.909, 0.594, 13.981], [7.087, 5.93, 18.312], [5.453, 10.198, 16.291], [1.72, 1.836, 19.71], [2.919, 3.844, 11.774], [0.41, 6.032, 15.41], [0.453, 7.695, 12.612], [2.177, 9.659, 12.304], [5.292, 9.405, 17.826], [3.925, 9.788, 15.52], [5.688, 1.331, 16.299], [3.876, 2.7, 16.785], [9.449, 6.189, 16.399], [2.918, 9.746, 18.854], [2.363, 7.913, 17.013], [2.92, 9.884, 13.775], [8.505, 4.669, 16.31], [9.802, 6.312, 18.064], [6.457, 8.141, 19.896]]}, "run_times": ["melt and quench of 2 cells with the learned potential PET-MAD, 64 runs (166 atoms): 2,913 to 5,235 s each on 4 vCPUs (AMD EPYC, Intel Xeon).", "r²SCAN relaxation, 128 runs (166 atoms): 122 to 1,188 s each on 16 vCPUs (AMD EPYC, Intel Xeon).", "HSE06 single point, 4 runs (166 atoms): 581 to 1,053 s each on 16 vCPUs (AMD EPYC)."]}